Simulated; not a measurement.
{"formula": "Sc2VRh5B2", "space_group": "P4/mbm", "property": "orbital make-up of the electronic states", "method": {"name": "r²SCAN, with Löwdin's projections of the states", "program": "our DFT code", "known_error": "In our tests on 61 crystals, our DFT code and VASP agreed within 0.05 eV on a centre and 1 point on a share nine times in ten, but another choice of orbitals often changes a share by 10 to 60% of itself, and typically moves a centre by 0.1 eV, or by 0.3 for an early metal's d and 0.7 for a metal's p."}, "notes": ["Our DFT code projects the states on free atoms' orbitals, made orthogonal by Löwdin's method, and our own script averages over energy, so counts and shares are approximate.", "A shell's centre is the mean energy of the middle 80% of its filled states, over all its element's atoms, and its marks are the means around their 10% and 90% points. Its count includes its share of the bonds, so a formally empty shell has one too.", "Energies are from the Fermi level, and states are counted down to −12 eV, or −17 for Sc 3d, V 3d and B 2p. A shell may have gaps between its marks, so its centre is a mean and needn't be a level. Weight in a distant band can pull a mark far out, and the centre too.", "Densities of states are of both spins, and are converged to about 5%, except beside narrow peaks and in dips. Those at the Fermi level are averaged over about 0.1 eV, so beside a steep edge they take in its tail.", "The rest of the states lies in shells that aren't named, such as most elements' outer s, or in no orbital, as between the atoms. Most metals' empty p shells aren't projected on, so their neighbours' counts and shares take in part of that weight.", "The d shell of Sc is wide enough to take in part of the neighbours' states, so its weight in the filled states and at the Fermi level can be too high.", "The remaining notes are on the crystal's structure and ground state.", "A non-collinear magnetic order, of which none was calculated, may be lower.", "r²SCAN can give a metal moments that are too large, or that the real one lacks, and can choose the wrong order."], "caution": "The crystal's structure or ground state is in some doubt; see the notes after the results.", "structure": {"cell": {"a": 9.313, "c": 3.055}, "sites": [["Sc", "4g", 0.1753, 0.6753, 0], ["V", "2a", 0, 0, 0], ["Rh", "2c", 0, 0.5, 0.5], ["Rh", "8j", 0.0712, 0.2185, 0.5], ["B", "4g", 0.377, 0.877, 0]], "relaxed_in": "r²SCAN", "starting_structure": "a calculated one from the Materials Cloud three-dimensional crystals database, as copied in the data set Massive Atomic Diversity"}, "values": {"filled_shells": {"Sc 3d": {"electrons_per_atom": 1.7, "centre_eV": -2.99, "lower_mark_eV": -5.8, "upper_mark_eV": -0.8}, "V 3d": {"electrons_per_atom": 3.7, "centre_eV": -2.29, "lower_mark_eV": -4.5, "upper_mark_eV": -0.5}, "Rh 4d": {"electrons_per_atom": 8.2, "centre_eV": -3.5, "lower_mark_eV": -5.7, "upper_mark_eV": -1.7}, "B 2p": {"electrons_per_atom": 2.5, "centre_eV": -4.71, "lower_mark_eV": -6.5, "upper_mark_eV": -1.4}}, "states_at_the_fermi_level_per_eV_per_atom": 0.23, "mean_states_per_eV_per_atom_in_ranges_from_the_fermi_level": {"−1.5 to 0 eV": 0.41, "−0.3 to 0 eV": 0.22, "0 to 0.3 eV": 0.38, "0 to 1.5 eV": 0.88}, "shares_at_the_fermi_level_percent": {"Rh 4d": 61, "V 3d": 15, "Sc 3d": 8, "B 2p": 7, "the rest": 9}, "states_at_the_fermi_level_per_eV_per_atom_of_its_element": {"Sc 3d": 0.091, "V 3d": 0.35, "Rh 4d": 0.28, "B 2p": 0.079}}, "ground_state": {"method": "r²SCAN", "program": "our DFT code", "energy_above_hull_meV_per_atom": 39, "magnetic_order": "antiferromagnetic"}, "notes_on_the_results": {"notes": ["Within 1.5 eV of the Fermi level the density of states, per eV and atom and averaged over about 0.1 eV, is highest (1.36) at +1.25 eV. Within 1.5 eV of the Fermi level it is lowest (0.21) at −0.10 eV.", "The remaining notes are on the crystal's structure and ground state.", "In its magnetic order, a distortion shifts atoms by up to 0.07 Å, which is averaged out in the structure that is given."]}, "run_times": {"this_property": ["Our DFT code, r²SCAN single point with density of states (80 atoms, 48 k-points, 294-point k-mesh for the density of states, spin-polarised): 9.6 min on 16 vCPUs (AMD EPYC)."]}}